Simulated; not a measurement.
{"formula": "Fe3RhPt4", "space_group": "Pmma", "property": "relaxed structure and formation energy", "method": {"name": "r²SCAN", "program": "dft", "known_error": "On magnetic metals in our tests, it missed measured formation enthalpies by 0.08 eV per atom and volumes by 2% on average. Its competing phases and elements may have used any of our builds. Put on one zero, their energies agreed within 0.13 meV per atom in nine of ten, but about one magnetic run in fifty ended in another state."}, "notes": ["A learned potential took the relaxation's first steps, and DFT finished it. No distortion of lower symmetry was looked for, except any that an order of spins or orbitals brings, so the crystal may be unstable against one.", "The values with spin–orbit coupling rest on a further run, with no atom moved and the spins started along c. All the others leave it out.", "The hull is built from a list of measured and predicted phases of these elements, in the same method. Most of those were relaxed by a learned potential and then loosely by DFT, which in a few left the potential's cell as it was.", "In our tests the cohesive energies of 22 transition metals missed by 0.4 eV per atom on average, and a compound carries its elements' errors in proportion.", "The states at the Fermi level are averaged over about 0.1 eV.", "A label such as Fe1 counts that element's sites, in the structure's order.", "The formation energy is relative to ferromagnetic bcc Fe, fcc Rh and fcc Pt.", "Our list of phases has no other structure of this formula, so none was compared.", "r²SCAN puts the magnetic metals Cr, Fe and Co too low in energy beside many of their compounds, so one that has been made can seem unstable, most of all where that element is among its competing phases. In our tests, the formation energies of CoSb, Co₂P, Zr₂Co, HfCo₂, FeGe, FeSi and Cr₃Si lay about 0.1 to 0.2 eV per atom above measured ones, but those of Pt's alloys with Cr or Fe (CrPt₃, FePt, FePt₃ and Fe₃Pt) lay about as far below.", "r²SCAN can give a metal moments that are too large, or that the real one lacks, and can choose the wrong order."], "structure": {"cell": {"a": 8.839, "b": 5.429, "c": 4.7}, "sites": [["Fe", "2a", 0, 0, 0], ["Fe", "2e", 0.25, 0, 0.3297], ["Fe", "2f", 0.25, 0.5, 0.3257], ["Rh", "2b", 0, 0.5, 0], ["Pt", "4h", 0, 0.2479, 0.5], ["Pt", "4k", 0.25, 0.2512, 0.8393]], "relaxed_in": "r²SCAN", "before_relaxation": {"source": "a calculated one from the Alexandria database", "space_group": "Pmma", "cell": {"a": 8.873, "b": 5.463, "c": 4.735}, "sites": [["Fe", "2a", 0, 0, 0], ["Fe", "2e", 0.25, 0, 0.3274], ["Fe", "2f", 0.25, 0.5, 0.3264], ["Rh", "2b", 0, 0.5, 0], ["Pt", "4h", 0, 0.2474, 0.5], ["Pt", "4k", 0.25, 0.2506, 0.8384]]}}, "values": {"formation_energy_eV_per_atom": -0.278, "energy_above_hull_meV_per_atom": 28, "cohesive_energy_eV_per_atom": 5.55, "band_gap_eV": 0.0, "states_at_fermi_level_per_eV_per_atom": 0.61, "unenhanced_sommerfeld_coefficient_mJ_per_K2_per_mol_of_atoms": 1.44, "density_g_per_cm3": 15.47, "volume_Å3_per_atom": 14.1, "magnetic_order": "ferromagnetic", "kind_of_order_is_decided_in_this_method": true, "net_moment_μB_per_formula_unit": 11.56, "formation_energy_with_spin_orbit_eV_per_atom": -0.268, "band_gap_with_spin_orbit_eV": 0.0, "states_at_fermi_level_with_spin_orbit_per_eV_per_atom": 0.62, "dimensions_of_bonding": 3, "is_polar": false, "nearest_neighbours_Å": {"Fe–Pt": 2.66, "Fe–Rh": 2.69, "Pt–Pt": 2.69, "Fe–Fe": 2.7}, "neighbours": {"Fe1": "2 Fe at 2.70 Å, 8 Pt (4 at 2.70 and 4 at 2.71 Å) and 2 Rh at 2.71 Å [cuboctahedron]", "Fe2": "8 Pt (2 at 2.68, 4 at 2.71 and 2 at 2.76 Å) and 4 Fe (2 at 2.70 and 2 at 2.71 Å) [anticuboctahedron]", "Fe3": "8 Pt (2 at 2.66, 4 at 2.73 and 2 at 2.77 Å), 2 Rh at 2.69 Å and 2 Fe at 2.71 Å [anticuboctahedron]", "Rh": "4 Fe (2 at 2.69 and 2 at 2.71 Å) and 8 Pt (4 at 2.70 and 4 at 2.72 Å) [cuboctahedron]", "Pt1": "4 Pt (1 at 2.69, 2 at 2.73 and 1 at 2.74 Å), 6 Fe (4 at 2.71 and 2 at 2.73 Å) and 2 Rh at 2.72 Å [cuboctahedron]", "Pt2": "6 Fe at 2.66 to 2.77 Å, 2 Rh at 2.70 Å and 4 Pt (1 at 2.70 and 3 at 2.73 Å) [anticuboctahedron]"}, "lowest_mixture_of_other_formulas": [{"formula": "FePt", "space_group": "P4/mmm", "share_of_atoms": 0.5, "formation_energy_eV_per_atom": -0.341, "structure_is_from": "the Materials Project"}, {"formula": "FeRhPt2", "space_group": "P4/mmm", "share_of_atoms": 0.5, "formation_energy_eV_per_atom": -0.27, "structure_is_from": "OQMD"}], "energy_above_that_mixture_meV_per_atom": 28}, "run_times": {"relaxation_and_ground_state": ["The learned potential PET-OMat, first guess at the structure, which DFT may not use (16 atoms): 10 s on 4 vCPUs (AMD EPYC).", "r²SCAN single point, 2 runs (16 atoms): 23 s (144 k-points, light settings) and 39 s (48 k-points, spin-polarised) on 4 vCPUs (Intel Xeon).", "r²SCAN single point, 27 runs (spin-polarised): from 10 s (16 atoms, 144 k-points, light settings) to 1.9 min (32 atoms, 72 k-points, light settings) on 16 vCPUs, summing to 15 min.", "r²SCAN relaxation, 3 runs (spin-polarised, 5 steps): from 18 s (16 atoms, 180 k-points) to 60 s (32 atoms, 90 k-points) on 16 vCPUs (AMD EPYC), summing to 2.0 min.", "r²SCAN single point with band energies (16 atoms, 392 k-points, bands at 195 k-points, spin-polarised): 48 s on 16 vCPUs (AMD EPYC).", "r²SCAN single point with density of states (16 atoms, 108 k-points, 864-point k-mesh for the density of states, spin-polarised): 35 s on 16 vCPUs (AMD EPYC).", "r²SCAN+SOC single point with density of states (16 atoms, 108 k-points, 864-point k-mesh for the density of states): 83 s on 16 vCPUs (AMD EPYC).", "Together these used 5.5 vCPU-hours."]}}